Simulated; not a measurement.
{"formula": "BaZnP2O7", "space_group": "P-1", "property": "point defect", "of": {"defect": "Al on Zn's site"}, "method": {"name": "HSE06 supercell at one k-point, with the atoms held where r²SCAN left them after a search in PBEsol, and corrected for its size", "program": "VASP 6.6.1, with our DFT code for the band gap and the permittivities, and pydefect 0.10.1 for the correction"}, "notes": ["Charges from +1 to −1 were calculated, in a supercell of 88 atoms whose images lie 10.3 Å apart. There, at one mean-value k-point, away from Γ, VASP relaxed twelve defect structures with PBEsol, and then, with r²SCAN, the best at each charge that the defect held. A relaxation stops, often at its first step in the second functional, once it is predicted to gain under 4 meV more in the first or 8 meV in the second, and that gain is counted. One that runs out of steps may have up to 50 meV left. The size correction (after Kumagai and Oba) uses a static permittivity of 7.0 to 10.5 by axis.", "Only the nearest neighbours are listed, so longer bonds may be left out.", "The remaining notes are on the crystal's structure and ground state.", "The gap in r²SCAN is typically 20 to 30% too narrow, by our tests."], "caution": "Some of these results are doubtful; see the notes after them.", "structure": {"cell": {"a": 5.311, "b": 7.357, "c": 7.595, "alpha": 102.57, "beta": 92.5, "gamma": 94.11}, "sites": [["Ba", "2i", 0.2018, 0.2765, 0.4317], ["Zn", "2i", 0.2007, 0.1119, 0.8946], ["P", "2i", 0.2972, 0.7689, 0.2855], ["P", "2i", 0.2949, 0.6887, 0.8998], ["O", "2i", 0.0677, 0.8857, 0.2974], ["O", "2i", 0.1112, 0.8447, 0.9061], ["O", "2i", 0.2153, 0.5218, 0.7534], ["O", "2i", 0.2702, 0.6275, 0.0901], ["O", "2i", 0.2951, 0.6521, 0.426], ["O", "2i", 0.4315, 0.2311, 0.1031], ["O", "2i", 0.4559, 0.1087, 0.7033]], "relaxed_in": "r²SCAN", "starting_structure": "a measured one from the Crystallography Open Database"}, "values": {"host_band_gap_eV": 6.51, "stable_charges": null, "transition_levels": [{"charges": "+1/-1", "above_valence_band_eV": null, "below_conduction_band_eV": null}]}, "ground_state": {"method": "r²SCAN", "program": "our DFT code", "energy_above_hull_meV_per_atom": 0, "magnetic_order": "none"}, "notes_on_the_results": {"notes": ["VASP then ran HSE06 on three of the defect's structures and on the perfect cell, with the atoms held. Those are the states that were stable in r²SCAN or might become so, and the hybrid hasn't tested any other charge. The valence-band top is the perfect cell's highest level, moved by r²SCAN's step from its k-point to the true top, and the gap of 6.5 eV is HSE06's by our DFT code.", "As the Fermi level rises through the gap, the defect's charge seems to go from +1 to −1. (+1/−1) isn't settled: at a charge of 0, the study in r²SCAN, with self-interaction taken out, traps its electron, and the hybrid binds it less than that study does, and by under 0.6 eV if at all, on a structure from that study. Whatever that state's energy, the charges +1 and −1 cross 5.72 eV above the valence-band top and 0.79 eV below the conduction-band bottom, so the donor level is at least that deep. The charge of −1 may not be stable at all, since the state at a charge of 0 may lie lower.", "Counting from the valence-band top, the study from r²SCAN's energies, in the same gap, has (+1/0) at 5.33 eV; (0/−1) unsettled at 6.04 eV. That study's energy at a charge of 0 isn't plain r²SCAN's, whose self-interaction tends to spread a carrier. The trapped electron's energy is taken from its orbital, as calculated in the same structure without that carrier.", "At a charge of +1, it has 5 O at 1.80 to 2.01 Å, where Zn had 5 O at 1.96 to 2.28 Å. At a charge of −1, it has 4 O at 1.82 to 1.97 Å, where Zn had 5 O at 1.96 to 2.28 Å (of which 1 O is now 3.48 Å away), and lies 0.4 Å off the site, and 2 O atoms have moved 1.1 to 1.3 Å off their sites.", "With self-interaction taken out, the study in r²SCAN traps an electron 1.18 eV from the conduction-band bottom, at a charge of 0. Methods can differ by half an eV or more on such a carrier, even on one structure.", "These further numbers aren't settled. A state at a charge of 0 isn't counted, since a carrier is bound less than in r²SCAN with its self-interaction taken out. If it is counted, then by HSE06's own states, at +1, 0 and −1, the metastable (+1/0) lies 0.37 eV below the conduction-band bottom.", "HSE06 often makes so wide a gap too narrow, by a few tenths of an eV or, in the widest, by over 2 eV, so levels may lie further from one edge or both than is given, and one just inside the true gap may be missed."], "on_the_method": {"known_error": "Twenty donors' levels were 0.13 eV from measured ones on average, but the eight deeper than 0.1 eV were 0.3 off and the worst 1.2."}}, "run_times": {"this_property": ["Our DFT code, r²SCAN single point (22 atoms, 36 k-points): 15 s on 4 vCPUs (AMD EPYC).", "Our DFT code, HSE06 single point with band energies (22 atoms, 24 k-points, bands at 1 k-point): 89 s on 16 vCPUs (AMD EPYC).", "Our DFT code, r²SCAN single point with band energies (22 atoms, 72 k-points, bands at 4 k-points): 10 s on 16 vCPUs (AMD EPYC).", "Our DFT code, r²SCAN DFPT Γ-point phonons, permittivity and Born charges with their ground state (22 atoms, 36 k-points, further k-points of its own for the field's response): 50 s on 16 vCPUs (AMD EPYC).", "pydefect, finite-size charge corrections, 17 runs: 2 to 3 s each on 4 vCPUs, summing to 36 s.", "Its runs, timed or not, include those on the perfect crystal, and the semilocal search for the defect's structures."]}}